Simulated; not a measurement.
{"formula": "Sn2PTe", "space_group": "R-3m", "property": "electric field gradients and quadrupole couplings", "method": {"name": "r²SCAN+rVV10", "program": "dft", "known_error": "In our tests on 74 crystals, 83 quadrupole couplings of various elements lay typically 10% from the measured ones, and within 25% four times in five, though small ones can be far off."}, "notes": ["The gradients are for atoms at rest. Vzz is the tensor's principal value of largest size.", "Spin–orbit coupling is left out, which can move the gradients at and beside Sn and Te. In our tests it moved some heavy elements' by next to nothing, and Bi's in Bi₂Se₃ by over half."], "caution": "Some of these results are doubtful; see the notes after them.", "structure": {"cell": {"a": 4.129, "c": 20.992}, "sites": [["Sn", "6c", 0, 0, 0.262], ["P", "3a", 0, 0, 0], ["Te", "3b", 0, 0, 0.5]], "relaxed_in": "r²SCAN+rVV10", "starting_structure": "a calculated one from the Open Quantum Materials Database"}, "values": {"sites": {"Sn": {"Vzz_1e21_V_per_m2": 1.48, "asymmetry": 0.0}, "P": {"Vzz_1e21_V_per_m2": -1.04, "asymmetry": 0.0, "Vzz_axis": "along c"}, "Te": {"Vzz_1e21_V_per_m2": 13.2, "asymmetry": 0.0}}}, "ground_state": {"method": "r²SCAN+rVV10", "program": "dft", "energy_above_hull_meV_per_atom": 64, "magnetic_order": "none"}, "notes_on_the_results": {"notes": ["By Löwdin's projections, P's p orbital along the axis of Vzz holds 1.26 electrons, and the two across it 1.22 each on average. These counts move charge from anions to cations, so they compare only between sites with like neighbours, and to about 0.03 electron. In our tests an imbalance of under 0.2 electron followed the gradient poorly.", "At Sn and Te, a coarser mesh of k-points may change the gradient by up to a quarter, or by 0.04 × 10²¹ V/m² where it is small."]}, "run_times": {"this_property": ["r²SCAN+rVV10 single point with electric field gradients, 2 runs (4 atoms): 10 s (4,000 k-points) and 16 s (10,976 k-points) on 16 vCPUs.", "r²SCAN+rVV10 single point (4 atoms, 2,048 k-points): 24 s on 4 vCPUs (AMD EPYC).", "Together these used 8.5 vCPU-minutes."]}}